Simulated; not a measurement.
{"formula": "Si3N4", "space_group": "P31c", "property": "a dopant's or impurity's charge states, levels and formation energy", "of": {"defect": "P on N's site", "site": ["N", "6c", 0.0034, 0.6852, 0.0387]}, "series": ["Guests on N's site in Si3N4 (P31c)", "P on N's site in different crystals"], "results": {"r²SCAN": {"method": {"name": "r²SCAN supercell at one k-point, searched from several starting structures in PBEsol, corrected for its size, and set against HSE06's band edges, with the energies of the states that are stable or nearly so from a larger supercell of 168 atoms", "program": "VASP 6.6.1 for the supercells and the alignment of the band edges, and our DFT code for the host's permittivities, gap in HSE06 and competing phases, with our own scripts for the search, the relaxations and the size correction", "known_error": "As it's run here, against 16 measured levels of s and p elements on a site (12 in Si or Ge), this method was 0.09 eV off on average, or 7% of the gap (34% at worst), where guessing mid-gap is 31% off. That passed our mark. It gave no value for 2 more. The tests of the method as it's run here weren't blind: the calculation, and our rules for which values count, were refined after results on those cases had been seen, though nothing was fitted to them. Formation energies were checked only for 8 interstitial 3d metals in Si, and were 0.43 eV (16%) from measured ones on average, and mostly too low.", "formation_energies": "They are VASP's, all lowered by 0.12 eV, which is our DFT code's difference from it on single points at a charge of 0, each with its own elements. That is because VASP's PAW files here are lighter."}, "values": {"host_band_gap_in_HSE06_eV": 6.13, "stable_charges": [2, 1, 0, -2], "transition_levels": [{"charges": "+2/+1", "above_valence_band_eV": 0.46, "below_conduction_band_eV": 5.67}, {"charges": "+1/0", "above_valence_band_eV": 1.15, "below_conduction_band_eV": 4.99}, {"charges": "0/-2", "above_valence_band_eV": 5.1, "below_conduction_band_eV": 1.03}], "formation_energy_with_fermi_level_at_valence_band_top_eV": {"+2": 1.42, "+1": 1.88, "0": 3.03, "-1": 8.4, "-2": 13.22, "-3": 19.7, "-4": 25.75}, "formation_energy_with_fermi_level_in_mid_gap_eV": 3.03, "growth_for_these_energies": {"favours_the_defect": "most", "chemical_potentials_from_elements_at_0_K_eV": {"P": -0.11, "N": -2.04}, "in_equilibrium_with": ["solid SiP₂ from the Materials Project", "solid SiP from the Materials Project"]}, "unpaired_electrons": {"+2": 0, "+1": 1, "0": 0, "-2": 0}, "further_charges_may_be_stable": true}, "bader_charges": {"method": "Bader's partition of r²SCAN's density in our DFT code, on VASP's structures and spins, in units of e. They are usually much smaller than formal charges.", "doubt": "For this defect, or for many in silicon, our DFT code warned of the partition, or left some electrons in basins without a nucleus. So all these charges may be far off.", "by_the_cell's_charge": {"+2": {"guest": -0.83, "atom_that_it_replaces": -2.41, "nearest_neighbours": [{"element": "Si", "count": 2, "mean_charge": 3.08, "in_the_perfect_crystal": 3.22}, {"element": "N", "count": 1, "mean_charge": -2.16, "in_the_perfect_crystal": -2.41}]}, "+1": {"guest": -1.6, "atom_that_it_replaces": -2.41, "nearest_neighbours": [{"element": "Si", "count": 3, "mean_charge": 3.11, "in_the_perfect_crystal": 3.21}]}, "0": {"guest": -2.08, "atom_that_it_replaces": -2.41, "nearest_neighbours": [{"element": "Si", "count": 3, "mean_charge": 3.09, "in_the_perfect_crystal": 3.21}]}, "−2": {"guest": -2.04, "atom_that_it_replaces": -2.41, "nearest_neighbours": [{"element": "Si", "count": 3, "mean_charge": 2.78, "in_the_perfect_crystal": 3.21}]}}}, "second_code": {"method": "Our DFT code repeated the stable states in r²SCAN as single points on VASP's structures and spins, with its own PAW files and its own energies of the elements. It then searched each for a lower electronic state, with the spin free and the atoms held. The structures, the band edges, any change in a larger supercell and any hydrogen-like estimate are taken from the first calculation, so those aren't checked.", "levels_above_valence_band": {"(+2/+1)": {"VASP_eV": 0.46, "dft_eV": 0.52, "difference_as_percent_of_the_gap": 0.9}, "(+1/0)": {"VASP_eV": 1.15, "dft_eV": 1.14, "difference_as_percent_of_the_gap": 0.0}, "(0/−2)": {"VASP_eV": 5.1, "dft_eV": 5.07, "difference_as_percent_of_the_gap": -0.5}}, "formation_energy_from_the_elements_in_mid_gap": {"VASP_eV": 5.08, "dft_eV": 4.96, "difference_as_percent": -2.3}, "search_by_charge": {"+2": "It found no state more than 0.05 eV lower.", "+1": "It found no state more than 0.05 eV lower.", "0": "It found no state more than 0.05 eV lower.", "−2": "It found no state more than 0.05 eV lower."}}, "g0w0": {"method": "Our DFT code ran G₀W₀ from r²SCAN, without spin–orbit coupling, on the host's own cell, with a k-mesh of 3×2×2, and on the defect's closed shells, with the supercell's 84 sites and one k-point. A closed shell's quasiparticle gives the level with the atoms held, and our own code corrects that for the cell's size, taking its charge as a point. VASP's energy of the relaxation that follows is added where an electron leaves, and subtracted where one arrives. A level that takes several electrons at once is the mean of its steps. These levels weren't converged in the cell's size or checked against measurements, and a d or f level can depend strongly on the functional from which G₀W₀ starts.", "host's_gap_eV": 6.94, "levels": {"(+2/+1)": {"r²SCAN's_level_as_percent_of_HSE06's_gap": 8, "G₀W₀'s_level_above_its_valence_band_eV": 0.81, "as_percent_of_its_gap": 12, "steps": [{"from_charge": 2, "to_charge": 1, "G₀W₀'s_level_with_the_atoms_held_eV": 3.3, "r²SCAN's_relaxation_energy_eV": 2.51, "change_in_a_larger_supercell_eV": 0.02}]}, "(+1/0)": {"r²SCAN's_level_as_percent_of_HSE06's_gap": 19, "G₀W₀'s_level_above_its_valence_band_eV": 1.2, "as_percent_of_its_gap": 17, "steps": [{"from_charge": 0, "to_charge": 1, "G₀W₀'s_level_with_the_atoms_held_eV": 0.61, "r²SCAN's_relaxation_energy_eV": 0.59}]}, "(0/−2)": {"r²SCAN's_level_as_percent_of_HSE06's_gap": 83, "G₀W₀'s_level_above_its_valence_band_eV": 5.44, "as_percent_of_its_gap": 78, "steps": [{"from_charge": 0, "to_charge": -1, "G₀W₀'s_level_with_the_atoms_held_eV": 6.76, "r²SCAN's_relaxation_energy_eV": 0.92, "change_in_a_larger_supercell_eV": -0.01}, {"from_charge": -2, "to_charge": -1, "G₀W₀'s_level_with_the_atoms_held_eV": 3.46, "r²SCAN's_relaxation_energy_eV": 1.59}]}}}}, "HSE06": {"method": {"name": "HSE06 supercell at one k-point, with the atoms relaxed from where r²SCAN left them after a search in PBEsol, and corrected for its size, with r²SCAN's changes of energy in a larger supercell of 168 atoms", "program": "Our DFT code, after the semilocal runs in VASP 6.6.1, with our own scripts for the search, the relaxations and the size correction", "known_error": "As it's run here, against 18 measured levels of s and p elements on a site (13 in Si or Ge), this method was 0.08 eV off on average, or 9% of the gap (36% at worst), and mostly too high, where guessing mid-gap is 32% off. That passed our mark. The tests of the method as it's run here weren't blind: the calculation, and our rules for which values count, were refined after results on those cases had been seen, though nothing was fitted to them."}, "values": {"host_band_gap_eV": 6.13, "stable_charges": [2, 1, 0, -2], "transition_levels": [{"charges": "+2/+1", "above_valence_band_eV": 0.63, "below_conduction_band_eV": 5.5}, {"charges": "+1/0", "above_valence_band_eV": 0.97, "below_conduction_band_eV": 5.16}, {"charges": "0/-2", "above_valence_band_eV": 4.98, "below_conduction_band_eV": 1.16}], "further_charges_may_be_stable": true}}, "DD-RSH-CAM": {"method": {"name": "DD-RSH-CAM supercell at one k-point, with the atoms relaxed from where r²SCAN left them after a search in PBEsol, and corrected for its size, with r²SCAN's changes of energy in a larger supercell of 168 atoms", "program": "Our DFT code, after the semilocal runs in VASP 6.6.1, with our own scripts for the search, the relaxations and the size correction", "known_error": "As it's run here, against 16 measured levels of s and p elements on a site (13 in Si or Ge), this method was 0.10 eV off on average, or 10% of the gap (42% at worst), and mostly too high, where guessing mid-gap is 31% off. That passed our mark. It gave no value for 2 more. The tests of the method as it's run here weren't blind: the calculation, and our rules for which values count, were refined after results on those cases had been seen, though nothing was fitted to them."}, "values": {"host_band_gap_eV": 7.26, "stable_charges": [4, 3, 2, 1, 0, -2, -4], "further_charges_may_be_stable": true, "transition_levels": [{"charges": "+4/+3", "above_valence_band_eV": 0.22, "below_conduction_band_eV": 7.04}, {"charges": "+3/+2", "above_valence_band_eV": 0.25, "below_conduction_band_eV": 7.02}, {"charges": "+2/+1", "above_valence_band_eV": 1.24, "below_conduction_band_eV": 6.02}, {"charges": "+1/0", "above_valence_band_eV": 1.63, "below_conduction_band_eV": 5.63}, {"charges": "0/-2", "above_valence_band_eV": 5.68, "below_conduction_band_eV": 1.59}, {"charges": "-2/-4", "above_valence_band_eV": 7.14, "below_conduction_band_eV": 0.12}]}}}, "formation_energy_from_the_elements_in_mid_gap": {"about": "The guest comes from its element at 0 K, and any atom that it replaces returns to its own, so no compound limits their chemical potentials. The Fermi level is in the middle of HSE06's gap, and each method has its own lowest charge there. The elements have r²SCAN's structures and magnetic orders in each method, but for weak moments and moves worth under 0.05 eV, and any change that r²SCAN found in a larger supercell is added in each. Unless it's noted otherwise, the r²SCAN and rev-vdW-DF2 values are VASP's, shifted by our DFT code's difference from it on single points in r²SCAN. The HSE06 value comes from the same code and supercells as its levels, with no dispersion forces. The rev-vdW-DF2 value comes from single points in VASP on r²SCAN's structures and spins, at each charge within 0.5 eV of the lowest in r²SCAN. HSE06's and rev-vdW-DF2's formation energies haven't been checked against measurements.", "r²SCAN": {"program": "VASP, shifted towards our DFT code", "charge": 0, "energy_eV": 4.96}, "HSE06": {"program": "our DFT code", "charge": 0, "energy_eV": 4.7, "by_charge_with_fermi_level_at_valence_band_top_eV": {"+2": 3.1, "+1": 3.73, "0": 4.7, "−2": 14.65}}, "rev-vdW-DF2": {"program": "VASP, shifted towards our DFT code", "charge": 0, "energy_eV": 4.79}, "agreement": {"on_the_sign": "they agree", "spread_eV": 0.26, "spread_as_percent_of_the_mean_size": 5}}, "explaining_quantities": {"about": "These are for the first supercell, and the charges that came out stable, except those whose energy is only an estimate. Each functional relaxes from the last one's structure, and stops once it's predicted to gain under 8 meV more (16 in r²SCAN, after its first step), so distances may be a few hundredths of an Å off its own minimum, or still the last one's. One k-point can split bonds that should be equal, by as much as 6% for a soft centre in a narrow gap, and so a splitting of that size doesn't show a real distortion. A guest's move off its site may be false too. Orbitals are Kohn–Sham ones at the supercell's one k-point, which misses the band edges, and count from that functional's own valence-band top with no correction for the cell's charge, so they aren't transition levels. The nearest atoms needn't all be bonded.", "host_band_edges_on_r²SCAN's_structure_with_the_mean_potentials_aligned": {"r²SCAN": {"valence_band_top_eV": 0.0, "conduction_band_bottom_eV": 5.33}, "HSE06": {"valence_band_top_eV": -0.71, "conduction_band_bottom_eV": 5.42}}, "host_static_permittivity_in_r²SCAN_principal_values": [7.6, 7.8, 7.8], "r²SCAN": {"moments_and_shares": "within VASP's atomic spheres", "nearest_atoms_of_the_replaced_atom_Å": {"Si": [1.72, 1.74, 1.74]}, "by_charge": {"+2": {"nearest_atoms_Å": {"N": [1.96], "Si": [2.14, 2.19]}, "guest_off_its_site_Å": 0.96, "largest_move_of_a_host_atom_Å": 0.66, "the_cell's_moment_μB": 0, "highest_filled_orbital": {"eV": 0.03, "percent_on_the_guest": 24}, "lowest_empty_orbital": {"eV": 2.5, "percent_on_the_guest": 36}}, "+1": {"nearest_atoms_Å": {"Si": [2.11, 2.14, 2.14]}, "guest_off_its_site_Å": 0.55, "largest_move_of_a_host_atom_Å": 0.31, "the_cell's_moment_μB": 1, "moment_on_the_guest_μB": 0.34, "highest_filled_orbital": {"eV": -0.1, "percent_on_the_guest": 6}, "lowest_empty_orbital": {"eV": 0.96, "percent_on_the_guest": 52}}, "0": {"nearest_atoms_Å": {"Si": [2.07, 2.09, 2.12]}, "guest_off_its_site_Å": 0.64, "largest_move_of_a_host_atom_Å": 0.25, "the_cell's_moment_μB": 0, "highest_filled_orbital": {"eV": 0.5, "percent_on_the_guest": 45}, "lowest_empty_orbital": {"eV": 5.18, "percent_on_the_guest": 4}}, "-2": {"nearest_atoms_Å": {"Si": [2.06, 2.08, 2.31]}, "guest_off_its_site_Å": 0.49, "largest_move_of_a_host_atom_Å": 0.74, "the_cell's_moment_μB": 0, "highest_filled_orbital": {"eV": 2.46, "percent_on_the_guest": 1}, "lowest_empty_orbital": {"eV": 5.41, "percent_on_the_guest": 2}}}}, "HSE06": {"moments_and_shares": "Hirshfeld's and Voronoi's, in our DFT code", "nearest_atoms_of_the_replaced_atom_Å": {"Si": [1.72, 1.74, 1.74]}, "by_charge": {"+2": {"nearest_atoms_Å": {"N": [1.93], "Si": [2.15, 2.2]}, "guest_off_its_site_Å": 0.99, "largest_move_of_a_host_atom_Å": 0.67, "the_cell's_moment_μB": 0, "highest_filled_orbital": {"eV": 0.13, "percent_on_the_guest": 31}, "lowest_empty_orbital": {"eV": 3.59, "percent_on_the_guest": 33}}, "+1": {"nearest_atoms_Å": {"Si": [2.11, 2.14, 2.16]}, "guest_off_its_site_Å": 0.53, "largest_move_of_a_host_atom_Å": 0.33, "the_cell's_moment_μB": 1, "moment_on_the_guest_μB": 0.54, "highest_filled_orbital": {"eV": -0.06, "percent_on_the_guest": 14}, "lowest_empty_orbital": {"eV": 1.79, "percent_on_the_guest": 52}}, "0": {"nearest_atoms_Å": {"Si": [2.08, 2.1, 2.13]}, "guest_off_its_site_Å": 0.67, "largest_move_of_a_host_atom_Å": 0.24, "the_cell's_moment_μB": 0, "highest_filled_orbital": {"eV": 0.65, "percent_on_the_guest": 45}, "lowest_empty_orbital": {"eV": 5.98, "percent_on_the_guest": 11}}, "-2": {"nearest_atoms_Å": {"Si": [2.08, 2.09, 2.3]}, "guest_off_its_site_Å": 0.51, "largest_move_of_a_host_atom_Å": 0.75, "the_cell's_moment_μB": 0, "highest_filled_orbital": {"eV": 2.53, "percent_on_the_guest": 1}, "lowest_empty_orbital": {"eV": 6.21, "percent_on_the_guest": 9}}}}, "DD-RSH-CAM": {"moments_and_shares": "Hirshfeld's and Voronoi's, in our DFT code", "nearest_atoms_of_the_replaced_atom_Å": {"Si": [1.72, 1.74, 1.74]}, "by_charge": {"+4": {"nearest_atoms_Å": {"N": [1.9], "Si": [2.59]}, "guest_off_its_site_Å": 1.93, "largest_move_of_a_host_atom_Å": 0.7, "the_cell's_moment_μB": 0, "highest_filled_orbital": {"eV": 0.3, "percent_on_the_guest": 39}, "lowest_empty_orbital": {"eV": 4.14, "percent_on_the_guest": 25}}, "+3": {"nearest_atoms_Å": {"Si": [2.21, 2.23]}, "guest_off_its_site_Å": 1.08, "largest_move_of_a_host_atom_Å": 0.72, "the_cell's_moment_μB": 1, "moment_on_the_guest_μB": 0.52, "highest_filled_orbital": {"eV": 0.02, "percent_on_the_guest": 11}, "lowest_empty_orbital": {"eV": 2.41, "percent_on_the_guest": 49}}, "+2": {"nearest_atoms_Å": {"N": [1.92], "Si": [2.16, 2.2]}, "guest_off_its_site_Å": 1.0, "largest_move_of_a_host_atom_Å": 0.68, "the_cell's_moment_μB": 0, "highest_filled_orbital": {"eV": 0.26, "percent_on_the_guest": 38}, "lowest_empty_orbital": {"eV": 4.75, "percent_on_the_guest": 33}}, "+1": {"nearest_atoms_Å": {"Si": [2.11, 2.15, 2.16]}, "guest_off_its_site_Å": 0.5, "largest_move_of_a_host_atom_Å": 0.34, "the_cell's_moment_μB": 1, "moment_on_the_guest_μB": 0.56, "highest_filled_orbital": {"eV": -0.05, "percent_on_the_guest": 19}, "lowest_empty_orbital": {"eV": 2.92, "percent_on_the_guest": 54}}, "0": {"nearest_atoms_Å": {"Si": [2.09, 2.1, 2.13]}, "guest_off_its_site_Å": 0.65, "largest_move_of_a_host_atom_Å": 0.24, "the_cell's_moment_μB": 0, "highest_filled_orbital": {"eV": 0.83, "percent_on_the_guest": 47}, "lowest_empty_orbital": {"eV": 7.09, "percent_on_the_guest": 10}}, "-2": {"nearest_atoms_Å": {"Si": [2.09, 2.1, 2.31]}, "guest_off_its_site_Å": 0.5, "largest_move_of_a_host_atom_Å": 0.75, "the_cell's_moment_μB": 0, "highest_filled_orbital": {"eV": 2.72, "percent_on_the_guest": 1}, "lowest_empty_orbital": {"eV": 7.33, "percent_on_the_guest": 9}}, "-4": {"nearest_atoms_Å": {"Si": [2.25, 2.28, 2.41, 2.74], "N": [2.65, 2.69, 2.82]}, "guest_off_its_site_Å": 1.9, "largest_move_of_a_host_atom_Å": 0.48, "the_cell's_moment_μB": 0, "highest_filled_orbital": {"eV": 3.99, "percent_on_the_guest": 23}, "lowest_empty_orbital": {"eV": 6.86, "percent_on_the_guest": 14}}}}}, "structure": {"host": {"relaxed_in": "r²SCAN", "relaxed_by": "our DFT code", "cell": {"a": 7.753, "c": 5.62}, "sites": [["Si", "6c", 0.082, 0.5124, 0], ["Si", "6c", 0.0863, 0.8328, 0.2922], ["N", "2a", 0, 0, 0.2929], ["N", "2b", "1/3", "2/3", 0.9444], ["N", "6c", 0.0034, 0.6852, 0.0387], ["N", "6c", 0.0456, 0.3902, 0.2727]], "starting_structure": "a calculated one from the Materials Project"}, "defect_in_r²SCAN": {"supercell_vectors_Å": [[3.876, -6.714, 5.62], [-7.753, 0.0, 5.62], [-3.876, -6.714, -5.62]], "the_16_nearest_atoms_from_the_guest_by_charge_Å": {"+2": [["N", -1.78, 0.26, 0.79], ["Si", -0.34, 0.96, -1.88], ["Si", 0.84, 1.55, 1.3], ["N", -1.84, 0.1, -2.01], ["N", -0.44, -1.87, 2.04], ["N", 0.8, 0.5, 2.65], ["Si", 2.55, -1.09, -0.57], ["Si", 1.13, -1.19, 2.34], ["Si", -2.84, -0.29, -0.67], ["N", -0.47, 2.67, 1.16], ["N", 2.28, -1.54, 1.08], ["Si", -1.78, -0.87, 2.3], ["Si", -2.06, 2.11, 1.07], ["N", 1.79, -1.87, -1.86], ["N", -0.5, 2.66, -1.73], ["N", 0.75, 0.47, -3.11]], "+1": [["Si", -0.74, 0.86, -1.78], ["Si", 0.45, 1.47, 1.48], ["Si", 1.84, -1.02, -0.38], ["N", -2.51, 0.18, 1.1], ["N", 1.9, -1.68, 1.24], ["N", -2.21, -0.05, -1.79], ["N", 0.4, 0.38, 2.79], ["Si", 0.74, -1.32, 2.48], ["N", -0.9, 2.53, 1.32], ["N", -0.85, -1.94, 2.12], ["N", 1.43, -1.99, -1.73], ["N", 0.34, 0.35, -3.0], ["N", 2.97, 0.25, -0.66], ["N", -0.91, 2.54, -1.58], ["N", 1.97, 2.21, 1.17], ["Si", -3.23, -0.38, -0.43]], "0": [["Si", -0.65, 0.92, -1.74], ["Si", 1.86, -0.86, -0.4], ["Si", 0.5, 1.5, 1.41], ["N", 1.96, -1.58, 1.21], ["N", -2.17, 0.06, -1.8], ["Si", 0.78, -1.23, 2.45], ["N", -2.6, 0.26, 1.16], ["N", 0.47, 0.47, 2.78], ["N", 1.51, -1.9, -1.75], ["N", -0.82, -1.87, 2.18], ["N", -0.85, 2.59, 1.31], ["N", 0.38, 0.43, -3.02], ["N", 3.07, 0.33, -0.68], ["N", -0.85, 2.62, -1.59], ["Si", -3.18, -0.29, -0.42], ["N", 2.02, 2.29, 1.16]], "-2": [["Si", 1.78, -1.01, -0.22], ["Si", 0.49, 1.3, 1.54], ["Si", -0.93, 0.82, -1.95], ["N", -2.2, -0.37, -1.52], ["N", 0.53, 0.24, -2.85], ["N", -0.88, 2.39, 1.51], ["N", 1.95, -1.75, 1.38], ["N", -2.64, 0.05, 1.37], ["N", 0.44, 0.27, 2.93], ["N", -0.88, 2.5, -1.37], ["N", 1.5, -2.12, -1.53], ["Si", 0.75, -1.42, 2.6], ["N", 3.07, 0.13, -0.49], ["N", -0.84, -2.07, 2.32], ["N", 2.03, 2.09, 1.37], ["Si", -3.19, -0.57, -0.19]]}}}, "notes": {"on all the methods": ["Charges from +4 to −4 were calculated, in a supercell of 84 atoms whose images lie 9.6 Å apart. There, at one mean-value k-point, away from Γ, VASP relaxed 221 defect structures with PBEsol, and then, with r²SCAN, the best at each charge that the defect held. A relaxation stops, often at its first step in the second functional, once it is predicted to gain under 4 meV more in the first or 8 meV in the second (16 after its first step), and that gain is counted. One that runs out of steps may have up to 50 meV left. The size correction (after Kumagai and Oba) uses a static permittivity of 7.6 to 7.8 by axis. Of the structures in PBEsol, 72 began from random distortions on the reported site, at charges of +3, +2, +1, 0, −1, −2, −3 and −4. Where PBEsol left other forms near the best there, the lowest few were relaxed in r²SCAN too. Last, nine in PBEsol began from the best structure of a nearby charge. That stage, with its finds carried to nearby charges, lowered the first supercell's own state by 0.14 eV at −1. Each of three sites of N had its own search through the charges. The numbers here are for the site N3, on which the defect costs least in r²SCAN, to within 0.1 eV, in mid-gap. Of the four sites that N has, only three were calculated.", "The levels on the other sites are only for information, and are from r²SCAN's energies in the first supercell, counted from HSE06's valence-band top. On N4 it costs 0.02 eV more in mid-gap, and has (+2/+1) at 0.24 eV; (+1/0) at 1.44 eV; (0/−2) at 5.46 eV; (−2/−3) at 5.51 eV. On N1 it costs 0.82 eV more in mid-gap, and has (+2/+1) at 1.89 eV; (+1/0) at 2.30 eV; (0/−2) at 5.57 eV.", "An electron that might trap itself beside it wasn't sought.", "Only the nearest neighbours are listed, so longer bonds may be left out.", "An element's sites are numbered in the order in which the structure lists them.", "Every value leaves out spin–orbit coupling, which in r²SCAN hardly changes the host's gap.", "The host was relaxed with its symmetry kept. On a coarser k-mesh that both codes took, VASP's gap with the supercell's PAW files differs from our DFT code's in HSE06 by +0.006 eV (+0.1%), and in DD-RSH-CAM by +0.043 eV (+0.6%). The conduction-band bottom is set by our DFT code's gap, so depths below it from VASP's cells would change by as much against VASP's own.", "DD-RSH-CAM's share of exact exchange comes from the electronic permittivity in r²SCAN, and wasn't made self-consistent. Fitted to the screening in the random-phase approximation on r²SCAN's bands, its inverse range is 1.46 Å⁻¹.", "The search can still miss a lower structure. In 91 settled defects of a random sample, twelve further random starting structures at each charge that they held lowered the least energy at some Fermi level by over 0.1 eV in 11, in r²SCAN's first supercell. The median of those falls was 0.4 eV (17% of the gap), and the largest 1.9 eV. Counting unstable charges too, 27 of 424 states fell by over 0.1 eV. This record's values include no such further random structures.", "At a charge of −1, the stage with random starts replaced the search's earlier state, for a gain of under 0.5 eV. That earlier state didn't go on to any larger supercell or hybrid, where it could be the lower. ", "To scale any error here, 0.1 eV is 1.6% of this crystal's gap in HSE06. The tests and other runs of ours that the methods' notes cite mostly used earlier builds of the programs."], "on r²SCAN": ["Aligned by the mean electrostatic potential, HSE06's valence-band top lies 0.71 eV below r²SCAN's, and its conduction-band bottom 0.09 eV above r²SCAN's, whose gap is 5.33 eV with the supercell's settings. Unless it is said below, a deep level stays put while those edges move, so its depth changes by that edge's shift.", "With r²SCAN, VASP also relaxed the states that are stable or nearly so in a larger supercell, of 168 atoms whose images lie 13.4 Å apart, and corrected them likewise. That changed their energies by −0.06 eV at +2, −0.04 eV at +1, −0.04 eV at 0, −0.05 eV at −1, −0.05 eV at −2 and −0.02 eV at −4. One more state was run in that cell, but at a charge of +3, a carrier that was held in the first cell didn't stay localised there by our test, which can be too strict, so its energy is less sure. The results include those changes, while the structures and the relaxation that follows a capture are the first cell's. Any other charge takes the change of the nearest one that was repeated. Counting from the valence-band top, the first cell alone gave (+2/+1) at 0.44 eV; (+1/0) at 1.14 eV; (0/−2) at 5.10 eV.", "The level (0/−2) takes more than one electron at once (negative U), and there the charge −1 lies 0.28 eV higher.", "At a charge of 0, it has 3 Si at 2.07 to 2.12 Å, where N had 3 Si at 1.73 Å, and lies 0.6 Å off the site. At a charge of +1, with one unpaired electron and 54% of the atoms' spin on one P, it has 3 Si at 2.11 to 2.14 Å, where N had 3 Si at 1.73 Å, and lies 0.5 Å off the site. At a charge of +2, it has 1 N at 1.96 Å and 2 Si at 2.14 to 2.19 Å, where N had 3 Si at 1.73 Å (of which 1 Si is now 2.83 Å away), and lies 1.0 Å off the site. At a charge of −2, it has 3 Si at 2.06 to 2.31 Å, where N had 3 Si at 1.73 Å, and lies 0.5 Å off the site, and one Si atom has moved 0.7 Å away from the defect's site.", "At a charge of −4 it or the atoms near it can rearrange, but the best such structure that was found misses being stable by 0.27 eV where it comes nearest: it has 3 Si at 2.24 to 2.40 Å and 2 N at 2.66 to 2.69 Å, where N had 3 Si at 1.73 Å and 1 N at 2.88 Å (of which 1 Si is now 2.74 Å away), and lies 1.9 Å off the site.", "Of that relaxation, 0.18 eV is the correction for the cell's size, mostly for the ions' polarisation beyond it. The motion and its forces are only those within the cell. By the forces that set off that motion, the phonons' mean energy is 79 meV, and so the Huang–Rhys factor is 20. That makes the band 0.83 eV wide at half its height in the cold, and 0.88 eV at 300 K. The two states' parabolas cross 1.6 eV up, which is the classical barrier to capture without light. Any error in HSE06's gap passes into these energies. That isn't among the levels above, since the state at a charge of −1 misses being stable by 0.28 eV where it comes nearest. In that state, with one unpaired electron and 37% of the atoms' spin on two Si, it has 3 Si at 2.08 to 2.19 Å, where N had 3 Si at 1.73 Å, and lies 0.5 Å off the site. Stiff modes rule the phonons' mean energy, so the Huang–Rhys factor is a lower bound. The hole is taken from its band's edge, though by this method it first traps itself in this crystal, by perhaps 0.29 eV, which would lower the zero-phonon line by as much. In our tests of an earlier version of this method in GaN, emission peaks were 0.15 to 0.9 eV too low, or 4 to 26% of its gap.", "N₂ is taken as no richer than at 1000 K and 1 bar, and all else is at 0 K.", "The supercell's shape and volume were held, and the strain around this P reaches its images, so the formation energies may be too high or too low.", "At a charge of +4 and +3, where it isn't stable, the last carriers may be the band's own, which only so small a cell holds near the defect. The size correction reaches 4.1 eV in the first supercell, so the energy at a charge of +4, +3, −3 and −4 is less sure. The level (+2/+1) lies inside r²SCAN's own valence band, and would leave the gap if it moved with that edge to HSE06's. HSE06 often makes so wide a gap too narrow, by a few tenths of an eV or, in the widest, by over 2 eV, so levels may lie further from one edge or both than is given, and one just inside the true gap may be missed. The edges' error also passes into the formation energies of charged states, and of those with a shallow or localised carrier.", "The search was cut short on the side of more negative charges, so one that isn't counted may be stable near the conduction band.", "The chemical potentials rest on energies at 0 K in r²SCAN, by our DFT code, of the elements, the host and any competing phases, each relaxed within its symmetry and searched for lower magnetic states in small cells. Those phases were picked from lists of known and predicted crystals by earlier calculations and learned potentials' estimates, so one may have been missed. Unmeasured cells that seem to be only the host with a little of the guest weren't counted."], "on HSE06": ["Our DFT code then relaxed the perfect cell and nine of the defect's structures in HSE06, on the same lattice. The perfect cell's atoms moved by up to 0.01 Å, which gained 0.01 eV, and the defect's structures were given the same moves beforehand. The valence-band top and the gap of 6.13 eV are HSE06's by our DFT code for the crystal's own cell, whose atoms were relaxed likewise, but on a k-mesh and with its symmetry kept. That hardly changed the gap.", "At each structure's end our DFT code searched for a lower electronic state, with the net spin free. The atoms were held in that search, so it can miss a state that is lower only once they have moved. For the states that count it found none more than 0.03 eV lower.", "With r²SCAN, VASP also relaxed the states that are stable or nearly so in a larger supercell, of 168 atoms whose images lie 13.4 Å apart, and corrected them likewise. That changed their energies by −0.06 eV at +2, −0.04 eV at +1, −0.04 eV at 0, −0.05 eV at −1, −0.05 eV at −2 and −0.02 eV at −4. One more state was run in that cell, but at a charge of +3, a carrier that was held in the first cell didn't stay localised there by our test, which can be too strict, so its energy is less sure. HSE06 wasn't run in that cell, and its energies at those charges are given the same changes. Any other charge takes the change of the nearest one that was repeated.", "As the Fermi level rises through the gap, the defect's charge goes from +2 to +1, then 0, then −2. (+2/+1) lies 0.63 eV above the valence-band top and 5.50 eV below the conduction-band bottom. (+1/0) lies 0.97 eV above the valence-band top and 5.16 eV below the conduction-band bottom. (0/−2) lies 4.98 eV above the valence-band top and 1.16 eV below the conduction-band bottom. It takes more than one electron at once (negative U), and there the charge −1 lies 0.38 eV higher.", "Counting from the valence-band top, the study from r²SCAN's energies, in the same gap, has (+2/+1) at 0.46 eV; (+1/0) at 1.14 eV; (0/−2) at 5.10 eV.", "At a charge of 0, it has 3 Si at 2.08 to 2.13 Å, where N had 3 Si at 1.73 Å, and lies 0.7 Å off the site. At a charge of +1, with one unpaired electron and 54% of the atoms' spin on one P, it has 3 Si at 2.11 to 2.16 Å, where N had 3 Si at 1.73 Å, and lies 0.5 Å off the site. At a charge of +2, it has 1 N at 1.93 Å and 2 Si at 2.15 to 2.20 Å, where N had 3 Si at 1.73 Å (of which 1 Si is now 2.84 Å away), and lies 1.0 Å off the site. At a charge of −2, it has 3 Si at 2.08 to 2.30 Å, where N had 3 Si at 1.73 Å, and lies 0.5 Å off the site, and one Si atom has moved 0.7 Å away from the defect's site.", "At a charge of −4 it can rearrange, but the best such structure that was found misses being stable by 0.18 eV where it comes nearest: it has 4 Si at 2.25 to 2.75 Å and 2 N at 2.64 to 2.70 Å, where N had 3 Si at 1.73 Å and 1 N at 2.88 Å, and lies 1.9 Å off the site.", "The defect's own relaxation in HSE06 gained 0.04 eV at +4, 0.21 eV at +3, 0.02 eV at +2, 0.02 eV at +1, 0.02 eV at 0, 0.02 eV at −1, 0.03 eV at −2, 0.01 eV at −3 and 0.02 eV at −4.", "The following capture's numbers are only for information, and aren't settled, since one of its two states isn't counted as stable. At a charge of −2 the defect can capture a hole from the valence-band top, which frees 4.59 eV. The atoms then move, by 2.2 amu^½ Å in mass-weighted distance, and give 1.64 eV to phonons, so the emission peaks at 2.96 eV. Of that relaxation, 0.17 eV is the correction for the cell's size, mostly for the ions' polarisation beyond it. The motion and its forces are only those within the cell. By the forces that set off that motion, the phonons' mean energy is 79 meV, and so the Huang–Rhys factor is 21. That makes the band 0.85 eV wide at half its height in the cold, and 0.89 eV at 300 K. The two states' parabolas cross 1.3 eV up, which is the classical barrier to capture without light. Any error in HSE06's gap passes into these energies. This capture is at the level (−1/−2), 4.59 eV above the valence-band top and 1.54 eV below the conduction-band bottom. That isn't among the levels above, since the state at a charge of −1 misses being stable by 0.38 eV where it comes nearest. In that state, with one unpaired electron and 45% of the atoms' spin on two Si, it has 3 Si at 2.09 to 2.20 Å, where N had 3 Si at 1.73 Å, and lies 0.6 Å off the site.", "HSE06 often makes so wide a gap too narrow, by a few tenths of an eV or, in the widest, by over 2 eV, so levels may lie further from one edge or both than is given, and one just inside the true gap may be missed.", "The search was cut short on the side of more negative charges, so one that isn't counted may be stable near the conduction band."], "on DD-RSH-CAM": ["Our DFT code then relaxed the perfect cell and nine of the defect's structures in DD-RSH-CAM, on the same lattice. The perfect cell's atoms moved by up to 0.02 Å, which gained 0.04 eV, and the defect's structures were given the same moves beforehand. The valence-band top and the gap of 7.26 eV are DD-RSH-CAM's by our DFT code for the crystal's own cell, whose atoms were relaxed likewise, but on a k-mesh and with its symmetry kept. That widened the gap by 0.02 eV. DD-RSH-CAM's share of exact exchange falls from 100% at short range to 25% at long range, which is the inverse of the crystal's electronic permittivity, and is half way between at 0.3 Å.", "At each structure's end our DFT code searched for a lower electronic state, with the net spin free. The atoms were held in that search, so it can miss a state that is lower only once they have moved. For the states that count it found none more than 0.03 eV lower.", "With r²SCAN, VASP also relaxed the states that are stable or nearly so in a larger supercell, of 168 atoms whose images lie 13.4 Å apart, and corrected them likewise. That changed their energies by −0.06 eV at +2, −0.04 eV at +1, −0.04 eV at 0, −0.05 eV at −1, −0.05 eV at −2 and −0.02 eV at −4. One more state was run in that cell, but at a charge of +3, a carrier that was held in the first cell didn't stay localised there by our test, which can be too strict, so its energy is less sure. DD-RSH-CAM wasn't run in that cell, and its energies at those charges are given the same changes. Any other charge takes the change of the nearest one that was repeated.", "It takes more than one electron at once (negative U), and there the charge −1 lies 0.38 eV higher. (−2/−4) lies 7.14 eV above the valence-band top and 0.12 eV below the conduction-band bottom. It takes more than one electron at once (negative U), and there the charge −3 lies 0.45 eV higher.", "Counting from the valence-band top, the study from r²SCAN's energies, in HSE06's gap of 6.1 eV, has (+2/+1) at 0.46 eV; (+1/0) at 1.14 eV; (0/−2) at 5.10 eV. That puts (+2/+1) 5.67 eV, (+1/0) 4.99 eV and (0/−2) 1.03 eV below HSE06's conduction-band bottom.", "At a charge of 0, it has 3 Si at 2.09 to 2.13 Å, where N had 3 Si at 1.73 Å, and lies 0.7 Å off the site. At a charge of +1, with one unpaired electron and 56% of the atoms' spin on one P, it has 3 Si at 2.11 to 2.16 Å, where N had 3 Si at 1.73 Å, and lies 0.5 Å off the site. At a charge of +2, it has 1 N at 1.92 Å and 2 Si at 2.16 to 2.20 Å, where N had 3 Si at 1.73 Å (of which 1 Si is now 2.87 Å away), and lies 1.0 Å off the site. At a charge of −2, it has 3 Si at 2.09 to 2.31 Å, where N had 3 Si at 1.73 Å, and lies 0.5 Å off the site, and one Si atom has moved 0.7 Å away from the defect's site.", "The defect's own relaxation in DD-RSH-CAM gained 0.11 eV at +4, 0.32 eV at +3, 0.04 eV at +2, 0.05 eV at +1, 0.03 eV at 0, 0.03 eV at −1, 0.04 eV at −2, 0.03 eV at −3 and 0.03 eV at −4.", "The following capture's numbers are only for information, and aren't settled, since one of its two states isn't counted as stable. At a charge of −2 the defect can capture a hole from the valence-band top, which frees 5.30 eV. The atoms then move, by 2.2 amu^½ Å in mass-weighted distance, and give 1.68 eV to phonons, so the emission peaks at 3.62 eV. Of that relaxation, 0.17 eV is the correction for the cell's size, mostly for the ions' polarisation beyond it. The motion and its forces are only those within the cell. By the forces that set off that motion, the phonons' mean energy is 82 meV, and so the Huang–Rhys factor is 21. That makes the band 0.87 eV wide at half its height in the cold, and 0.91 eV at 300 K. The two states' parabolas cross 1.9 eV up, which is the classical barrier to capture without light. Any error in DD-RSH-CAM's gap passes into these energies. This capture is at the level (−1/−2), 5.30 eV above the valence-band top and 1.96 eV below the conduction-band bottom. That isn't among the levels above, since the state at a charge of −1 misses being stable by 0.38 eV where it comes nearest. In that state, with one unpaired electron and 45% of the atoms' spin on two Si, it has 3 Si at 2.09 to 2.20 Å, where N had 3 Si at 1.73 Å, and lies 0.5 Å off the site.", "That near the valence-band top, and at so high a charge, (+4/+3) and (+3/+2) may not lie in the gap at all, given the error of the correction for the cell's size. That near the conduction-band bottom, and at so high a charge, (−2/−4) may not lie in the gap at all, given the error of the correction for the cell's size. The search stops at a charge of −4, though the defect may have room for more electrons. So a level may be missing where the Fermi level is high.", "The charge +3 is stable by only 0.01 eV, which is within this method's error, so it may not be stable at all. In the study in r²SCAN, the last hole at a charge of +4 and +3 is bound hardly more deeply, if at all, than one that traps itself in the perfect crystal, which gains perhaps 0.29 eV with its self-interaction avoided. So it may belong or pass to the host, and those charges may not be stable. In the study in r²SCAN, the last electron at a charge of −4 is bound hardly more deeply, if at all, than one that traps itself in the perfect crystal, which gains 0.35 eV with its self-interaction avoided. So it may belong or pass to the host, and that charge may not be stable.", "No charge more positive than +4 was calculated, though it may reach one, so a level may be missing, and the formation energy too high."]}, "run_times": ["HSE06 single point, with a search for lower states, in our DFT code, 2 runs (84 atoms): 182 to 346 s each on 8 vCPUs (AMD EPYC, Intel Xeon).", "HSE06 relaxation, with a search for lower states, in our DFT code, 10 runs (84 atoms): 106 to 977 s each on 8 vCPUs (AMD EPYC, Intel Xeon).", "HSE06 band edges of the host in our DFT code (28 atoms): 16 s on 16 vCPUs (AMD EPYC).", "HSE06 relaxation of the host's own cell in our DFT code (28 atoms): 45 s on 8 vCPUs (AMD EPYC).", "HSE06 band edges of the host in our DFT code (28 atoms): 135 s on 8 vCPUs (Intel Xeon).", "DD-RSH-CAM single point, with a search for lower states, in our DFT code, 2 runs (84 atoms): 237 to 381 s each on 8 vCPUs (AMD EPYC).", "DD-RSH-CAM relaxation, with a search for lower states, in our DFT code, 10 runs (84 atoms): 117 to 2,231 s each on 8 vCPUs (AMD EPYC, Intel Xeon).", "DD-RSH-CAM band edges of the host in our DFT code (28 atoms): 34 s on 16 vCPUs (AMD EPYC).", "DD-RSH-CAM relaxation of the host's own cell in our DFT code (28 atoms): 90 s on 8 vCPUs (AMD EPYC).", "DD-RSH-CAM band edges of the host in our DFT code (28 atoms): 92 s on 8 vCPUs (AMD EPYC).", "HSE06 single point of a reference in our DFT code, 2 runs (2 to 4 atoms): 8 to 54 s each on 8 vCPUs (AMD EPYC, Intel Xeon).", "r²SCAN single point, with a search for lower states, in our DFT code, 5 runs (84 atoms): 33 to 110 s each on 8 vCPUs (AMD EPYC, Intel Xeon).", "r²SCAN single point of a reference in our DFT code, 2 runs (2 to 4 atoms): 3 to 4 s each on 8 vCPUs (AMD EPYC).", "G₀W₀ of the host in our DFT code (28 atoms): 11 s on 16 vCPUs (AMD EPYC).", "G₀W₀ of a doped supercell in our DFT code, 3 runs (84 atoms): 52 to 108 s each on 16 vCPUs (Intel Xeon)."]}